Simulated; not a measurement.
{"formula": "Tl2PaU2S6", "space_group": "C2/m", "property": "band gap", "method": {"name": "HSE06, without phonons or spin–orbit coupling", "program": "dft", "known_error": "We have no test on such magnets, and in our tests on four magnetic dioxides of actinides HSE06 missed the measured gap by 0.3 eV on average."}, "notes": ["Whether the gap is direct is judged in the zone of the magnetic cell, which is twice as large as the crystal's primitive cell and folds its bands.", "Spin–orbit coupling, which is left out, may narrow this gap.", "In our tests on 202 insulators with thallium, it took 0.15 eV off the gap in the median, and up to 1.0.", "HSE06 with spin–orbit coupling isn't set up here for magnets.", "The remaining notes are on the crystal's structure and ground state.", "Few compounds of Pa have been made, so a missing competing phase is likelier than usual.", "A partly filled 5f shell has several states in r²SCAN, and a calculation can end in one that is up to 0.1 eV per atom above the lowest, with another gap and another ranking of the magnetic orders.", "The ground state's moments on protactinium and uranium are the spins alone, without the orbital moments that spin–orbit coupling brings. The real moments on protactinium and uranium, and their order, may be quite different, or they may vanish.", "r²SCAN puts the filled 5f levels of protactinium and uranium too high and the empty ones too low, so the real gap may be much wider than r²SCAN's.", "The ground state's two gaps alone don't show whether spin–orbit coupling has inverted the bands.", "r²SCAN+rVV10 can choose the wrong magnetic order, or give one to a crystal that really has none."], "caution": "The crystal's structure or ground state is in some doubt; see the notes after the results.", "values": {"band_gap_eV": 1.1, "gap_type": "direct", "least_direct_gap_eV": 1.1, "band_gap_with_spin_orbit_eV": null}, "structure": {"cell": {"a": 7.015, "b": 12.123, "c": 7.853, "beta": 107.41}, "sites": [["Tl", "4g", 0, 0.1684, 0], ["Pa", "2c", 0, 0, 0.5], ["U", "4h", 0, 0.3343, 0.5], ["S", "4i", 0.2565, 0, 0.2966], ["S", "8j", 0.2299, 0.1644, 0.7006]], "relaxed_in": "r²SCAN+rVV10", "starting_structure": "a calculated one from the Alexandria database"}, "ground_state": {"method": "r²SCAN+rVV10", "program": "dft", "energy_above_hull_meV_per_atom": 73, "band_gap_eV": 0.38, "band_gap_with_spin_orbit_eV": 0.24, "magnetic_order": "antiferromagnetic", "kind_of_order_is_decided_in_this_method": false}, "notes_on_the_results": {"notes": ["The remaining notes are on the crystal's structure and ground state.", "The magnetic order is undecided, since the lowest states are too close to rank with confidence."]}, "run_times": {"this_property": ["HSE06 single point with band energies (22 atoms, 12 k-points, bands at 9 k-points, spin-polarised): 2.4 h on 16 vCPUs (Intel Xeon).", "HSE06 single point with band energies (22 atoms, 12 k-points, bands at 9 k-points, spin-polarised): 62 min on 32 vCPUs (Intel Xeon).", "PBEsol+U single point, 2 runs (22 atoms, 4 k-points, spin-polarised): 36 s to 1.8 min each on 4 vCPUs (Intel Xeon).", "PBEsol+U search for the lowest filling of the orbitals (22 atoms, 4 k-points, spin-polarised, light settings): 66 s on 4 vCPUs (Intel Xeon).", "Together these used 72 vCPU-hours."]}}